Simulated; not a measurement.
{"title": "SiHCl₃(g) → SiCl₃* + H*, at the two atoms of one dimer (bare Si and bare Ge) on Si(001)-2×1", "sort": "dissociative adsorption", "process": "epitaxy on Si from the vapour, or its doping, pretreatment or contamination", "equation": "SiHCl₃(g) → SiCl₃* + H*", "surface": "Si(001)-2×1: rows of dimers, eight to a cell. It is clean. The site is the two atoms of one dimer (Si and Ge), which are bare. In the equation, * marks a group on the surface.", "molecules": ["trichlorosilane"], "series": [{"series": "dissociative adsorption, as the reaction changes (crystal: Si; face: (001)-2×1; cover of the other sites: none; at the two atoms of one dimer (bare Si and bare Ge))", "what_changes": "the reaction", "here": "SiHCl₃(g) → SiCl₃* + H*"}, {"series": "dissociative adsorption, as the site's atoms change (reaction: SiHCl₃(g) → SiCl₃* + H*; crystal: Si; face: (001)-2×1; cover of the other sites: none; site: the two atoms of one dimer)", "what_changes": "the site's atoms", "here": "at the two atoms of one dimer (bare Si and bare Ge)"}, {"series": "dissociative adsorption, as the cover of the other sites changes (reaction: SiHCl₃(g) → SiCl₃* + H*; crystal: Si; face: (001)-2×1; at the two atoms of one dimer (bare Si and bare Ge))", "what_changes": "the cover of the other sites", "here": "none"}, {"series": "dissociative adsorption, as the site changes (reaction: SiHCl₃(g) → SiCl₃* + H*; crystal: Si; face: (001)-2×1; cover of the other sites: none; site's atoms: Si and Ge)", "what_changes": "the site", "here": "at the two atoms of one dimer (bare Si and bare Ge)"}], "method": {"slab": "The slab has 7 atomic layers, and was built at the bulk's r²SCAN+rVV10 lattice constants. Its lowest two layers are held, as is the underside's ending of H. The top's reconstruction and cover were chosen, and weren't tested against others. For this record DFT relaxed all but the 64 held atoms of the slab's 144 (GeSi₁₁₁H₃₂), in a periodic cell of 15.37 by 15.37 Å at 90° (2.36 nm²) that is 25 Å high.", "dft": "Plane-wave PAW DFT in our DFT code, with a cutoff of 510 eV (around which the plane waves fade out), the single k-point (0.25, 0.25), Gaussian smearing of 0.02 eV and a dipole correction. Each gas is one molecule in a box, at the same cutoff. Structures were converged on r²SCAN+rVV10's own forces, to 0.03 eV/Å unless a doubt says otherwise, by our optimiser, in which a learned potential only chooses the next point. Each energy is then a single point with a search for lower electronic states, magnetic ones included. The values in HSE06-D3(BJ), rev-vdW-DF2 and RPBE are such single points on r²SCAN+rVV10's structures, and not those methods' own minima or saddles. RPBE has no dispersion term, so can put a state that dispersion binds, as it does a large adsorbed molecule, far too high.", "search": "Paths were searched with the potential PET-MAD (PET-MAD-S 1.6, learned from r²SCAN without spin), with D3(BJ) added. From 2 choices of reacting atoms it relaxed 192 poses with the bonds half made, tried to climb from 12 of them to saddles, and drove the bonds from 52 other starts, and found 3 paths, repeats included. The choices were of these sorts: SiCl₃ goes to the Si atom and H to the Ge atom; SiCl₃ goes to the Ge atom and H to the Si atom. Some of those tries were on this slab with its other bare atoms of group IV capped by H, since the potential can let them catch the fragments. A saddle from there was only a first guess on the bare slab. 2 of the lowest paths were then tried in DFT. The record gives one that runs downhill from the gas if there is one, and otherwise the lowest, preferring those without side reactions. Each saddle has a negative curvature in DFT, and was followed down on both sides. A lower path, or another reaction altogether, may exist. Any barrier between the gas and the path's start wasn't searched for in DFT.", "zero_point_terms": "They are harmonic, from the vibrations of 11 atoms at and around the reacting bonds, with all the others held. Each is for r²SCAN+rVV10's own states, and needn't suit a method whose value is between others.", "warnings": "The optimiser's points go through the program's interface for dynamics, which can warn of a trajectory's energy whenever the search jumps to an unrelated structure. A real change of electronic state at a given structure shows against its single point, and is then listed as a doubt."}, "known_errors": ["This sort of step missed our check against measurements. Against 3 measured activation energies of hydrides' and HCl's sticking on Si(001) and Ge(001), with zero-point terms added and the lowest of our mechanisms for each, r²SCAN+rVV10 was off by 0.33 eV on average (98% of their mean size), and too low in each. On the same structures the error was 0.26 eV (77%) in HSE06-D3(BJ), 0.21 eV (62%) in rev-vdW-DF2, 0.19 eV (57%) in RPBE. An apparent activation energy of sticking is only a rough measure of the saddle's energy from the gas.", "In 94 random steps of this kind, a second search with two to four times the tries found a path more than 0.1 eV lower, or one with no barrier, in 6, where barriers averaged 1.0 eV. Six slower ones hadn't ended, and neither search can find a mechanism that wasn't among its routes.", "On our structures, mostly of non-metals, VASP's single points repeated 133 of r²SCAN+rVV10's barriers to 0.008 eV on average (1% of their mean size), and 159 reaction energies to 0.012 eV (1%). A finer k-mesh moved such values by under 0.01 eV on average (under 1%), and by 0.17 eV at most.", "Energies are electronic ones, extrapolated to no smearing, with no zero-point, thermal or entropy terms and no spin–orbit coupling. They hold for this slab and coverage, and the slab's size wasn't varied for this case."], "reacting_bonds": {"site_and_mechanism": "SiCl₃ goes to the Ge atom and H to the Si atom", "bonds_to_form": ["Si145–Ge12", "H149–Si11"], "bonds_to_break": ["Si145–H149"]}, "outcome": "One saddle was found on the path.", "values": [{"quantity": "barrier", "definition": "The energy of the saddle less that of the adsorbed complex. The path itself starts 0.04 eV above the latter, and no barrier between those two was calculated.", "eV": {"r²SCAN+rVV10": 0.38, "HSE06-D3(BJ)": 0.44, "rev-vdW-DF2": 0.44, "RPBE": 0.49}, "agreement": "The slab's 3 methods with dispersion span 0.06 eV, or 16% of r²SCAN+rVV10's value.", "zero_point_term_to_add_eV": {"r²SCAN+rVV10": -0.01}}, {"quantity": "saddle's energy from the gas", "definition": "The energy of the saddle less that of the reactants apart. It's negative where the saddle lies below the gas's level.", "eV": {"r²SCAN+rVV10": -0.03, "HSE06-D3(BJ)": -0.14, "rev-vdW-DF2": 0.04, "RPBE": 0.7}, "agreement": "The slab's 3 methods with dispersion disagree on the sign, and span 0.18 eV.", "zero_point_term_to_add_eV": {"r²SCAN+rVV10": -0.02}}, {"quantity": "reverse barrier", "definition": "The energy of the saddle less that of the path's end.", "eV": {"r²SCAN+rVV10": 2.14, "HSE06-D3(BJ)": 2.2, "rev-vdW-DF2": 1.96, "RPBE": 1.86}, "agreement": "The slab's 3 methods with dispersion span 0.24 eV, or 11% of r²SCAN+rVV10's value.", "zero_point_term_to_add_eV": {"r²SCAN+rVV10": -0.04}}, {"quantity": "largest rise", "definition": "Each method's own largest rise from one state to a later one, between the reactants and the products, among the states that it calculated. In r²SCAN+rVV10 it's from the adsorbed complex to the saddle.", "eV": {"r²SCAN+rVV10": 0.38, "HSE06-D3(BJ)": 0.44, "rev-vdW-DF2": 0.44, "RPBE": 0.7}, "agreement": "The slab's 3 methods with dispersion span 0.06 eV, or 16% of r²SCAN+rVV10's value.", "zero_point_term_to_add_eV": {"r²SCAN+rVV10": -0.01}}, {"quantity": "adsorption energy", "definition": "The energy of the adsorbed complex less that of the reactants apart. It's negative where the gas binds, before it reacts. Only places near the reacting sites were searched.", "eV": {"r²SCAN+rVV10": -0.41, "HSE06-D3(BJ)": -0.58, "rev-vdW-DF2": -0.4, "RPBE": 0.21}, "agreement": "The slab's 3 methods with dispersion agree on the sign, and span 0.18 eV, or 44% of r²SCAN+rVV10's value. RPBE, without dispersion, has the opposite sign to r²SCAN+rVV10.", "zero_point_term_to_add_eV": {"r²SCAN+rVV10": -0.01}}, {"quantity": "reaction energy", "definition": "The energy of the path's end less that of the reactants apart. It's negative where the step releases energy. The product is the minimum in which this path ends, and may not be the lowest.", "eV": {"r²SCAN+rVV10": -2.17, "HSE06-D3(BJ)": -2.33, "rev-vdW-DF2": -1.91, "RPBE": -1.15}, "agreement": "The slab's 3 methods with dispersion agree on the sign, and span 0.42 eV, or 19% of r²SCAN+rVV10's value. RPBE, without dispersion, has the same sign as r²SCAN+rVV10.", "zero_point_term_to_add_eV": {"r²SCAN+rVV10": 0.02}}], "rate_constants": {"about": "log₁₀ of rates in s⁻¹ over one saddle at one site, by harmonic transition-state theory. Each takes its method's energies, and r²SCAN+rVV10's quantum vibrations of the atoms that the zero-point terms cover, with those under 50 cm⁻¹ raised to that. The spread is that of the methods with dispersion. It isn't the whole error, since tunnelling, other paths, anharmonic motion and the other atoms' entropy are left out. None is given where a barrier is too low for the theory, or from a molecule that the method binds by under 3kT. They haven't been checked against measurements, and aren't rates of growth or etching.", "tables": [{"of": "From the gas over the saddle. It's for a free site and an ideal gas at 1 Torr, and holds while adsorbed molecules mostly desorb again. None is given where they would mostly fill the site.", "rates": [{"celsius": 400, "log10_per_second": {"r²SCAN+rVV10": 0.9, "HSE06-D3(BJ)": 1.7, "rev-vdW-DF2": 0.4, "RPBE": -4.5}, "spread_in_decades": 1.3}, {"celsius": 600, "log10_per_second": {"r²SCAN+rVV10": 1.0, "HSE06-D3(BJ)": 1.7, "rev-vdW-DF2": 0.7, "RPBE": -3.1}, "spread_in_decades": 1.0}, {"celsius": 800, "log10_per_second": {"r²SCAN+rVV10": 1.2, "HSE06-D3(BJ)": 1.7, "rev-vdW-DF2": 0.8, "RPBE": -2.2}, "spread_in_decades": 0.9}, {"celsius": 1000, "log10_per_second": {"r²SCAN+rVV10": 1.3, "HSE06-D3(BJ)": 1.7, "rev-vdW-DF2": 1.0, "RPBE": -1.6}, "spread_in_decades": 0.7}]}, {"of": "From the adsorbed complex over the saddle. The molecule can desorb instead, so this doesn't rank gases by how readily they react.", "rates": [{"celsius": 400, "log10_per_second": {"r²SCAN+rVV10": 9.0, "HSE06-D3(BJ)": 8.6, "rev-vdW-DF2": 8.6, "RPBE": null}, "spread_in_decades": 0.4}, {"celsius": 600, "log10_per_second": {"r²SCAN+rVV10": 9.7, "HSE06-D3(BJ)": 9.3, "rev-vdW-DF2": 9.3, "RPBE": null}, "spread_in_decades": 0.4}, {"celsius": 800, "log10_per_second": {"r²SCAN+rVV10": 10.1, "HSE06-D3(BJ)": 9.8, "rev-vdW-DF2": 9.8, "RPBE": null}, "spread_in_decades": 0.3}, {"celsius": 1000, "log10_per_second": {"r²SCAN+rVV10": 10.3, "HSE06-D3(BJ)": 10.1, "rev-vdW-DF2": 10.1, "RPBE": null}, "spread_in_decades": 0.2}]}, {"of": "Backwards from the path's end over the saddle.", "rates": [{"celsius": 400, "log10_per_second": {"r²SCAN+rVV10": -2.7, "HSE06-D3(BJ)": -3.2, "rev-vdW-DF2": -1.3, "RPBE": -0.6}, "spread_in_decades": 1.9}, {"celsius": 600, "log10_per_second": {"r²SCAN+rVV10": 0.9, "HSE06-D3(BJ)": 0.6, "rev-vdW-DF2": 2.0, "RPBE": 2.6}, "spread_in_decades": 1.4}, {"celsius": 800, "log10_per_second": {"r²SCAN+rVV10": 3.2, "HSE06-D3(BJ)": 2.9, "rev-vdW-DF2": 4.1, "RPBE": 4.5}, "spread_in_decades": 1.2}, {"celsius": 1000, "log10_per_second": {"r²SCAN+rVV10": 4.8, "HSE06-D3(BJ)": 4.5, "rev-vdW-DF2": 5.5, "RPBE": 5.9}, "spread_in_decades": 1.0}]}]}, "notes": ["HSE06-D3(BJ)'s values are less sure, since the program warned of the surface before the step, the saddle, the path's end and the adsorbed complex (dispersion reference change)."], "states": {"about": "All of these are r²SCAN+rVV10's, unless a key names another method. An atom's number is its place in the cell, and a bonded neighbour is any atom within about 1.3 times the sum of the covalent radii, which at a saddle can be a mere contact. Energies count from the surface before the step, with any arriving gas far away. An imaginary wavenumber is from DFT's curvature along a direction that the optimiser's model gave, so its size is a lower limit. Stiff vibrations are the harmonic ones above 1300 cm⁻¹, of the atoms around the reacting bonds alone. Bader's charges are left out where their basins were doubtful, and on a slab with covalent bonds between like atoms, where their signs can mislead. Löwdin's are on another scale, and are too positive by the electrons that their orbitals miss, as their mean shows. A slab's gap and edges are those of the whole thin slab at its k-points, surface states and underside included, so they aren't the material's own. Those points omit Γ, so they can overstate even the slab's gap, and serve only to compare states. Where a molecule has no bound empty level, its LUMO is a state of its box. The dipole is the whole cell's, and is positive where its positive end is on top.", "in_order": [{"state": "the surface before the step", "is": "a minimum", "bonded_neighbours_Å": {"Si11": "Si23 2.33, Si27 2.33, Ge12 2.45", "Ge12": "Si11 2.45, Si24 2.47, Si28 2.47"}, "loewdin_charges_e": {"Si11": 0.27, "Ge12": -0.16, "mean of all atoms": 0.04}, "gap_eV": {"r²SCAN+rVV10": 0.59, "HSE06-D3(BJ)": 0.97}, "band_edges_from_the_vacuum_eV": {"r²SCAN+rVV10": {"highest_filled": -5.33, "lowest_empty": -4.74}, "HSE06-D3(BJ)": {"highest_filled": -5.49, "lowest_empty": -4.53}}, "dipole_e_Å": -0.3}, {"state": "the arriving gas", "is": "a molecule of SiHCl₃", "lengths_Å": {"Si145–H149": 1.47}, "stiff_vibrations_per_cm": [2303], "bonded_neighbours_Å": {"Si145": "H149 1.47, Cl148 2.03, Cl146 2.03, Cl147 2.03", "H149": "Si145 1.47"}, "loewdin_charges_e": {"Si145": 1.09, "H149": -0.08, "mean of all atoms": 0.07}, "homo_lumo_gap_eV": {"r²SCAN+rVV10": 7.45, "HSE06-D3(BJ)": 8.21}}, {"state": "the adsorbed complex", "is": "a minimum off the path, the lowest that was found with the gas whole, which may lie at another site", "energy_eV": -0.41, "lengths_Å": {"Si145–H149": 1.51, "H149–Si11": 1.92, "Si145–Si11": 3.43}, "stiff_vibrations_per_cm": [1956], "bonded_neighbours_Å": {"Si11": "Si23 2.34, Si27 2.34, Ge12 2.47", "Si145": "H149 1.51, Cl148 2.01, Cl147 2.02, Cl146 2.02", "H149": "Si145 1.51"}, "loewdin_charges_e": {"Si11": 0.24, "Si145": 1.12, "H149": -0.14, "mean of all atoms": 0.04}, "gap_eV": {"r²SCAN+rVV10": 0.61, "HSE06-D3(BJ)": 0.99}, "dipole_e_Å": -0.07}, {"state": "the path's start", "is": "a minimum", "energy_eV": -0.37, "lengths_Å": {"Si145–Ge12": 4.05, "H149–Si11": 1.93, "Si145–H149": 1.52}}, {"state": "the saddle", "is": "a saddle", "energy_eV": -0.03, "lengths_Å": {"Si145–Ge12": 2.91, "H149–Si11": 1.67, "Si145–H149": 1.63}, "angles_deg": {"H149–Si145–Ge12": 78, "Si145–H149–Si11": 124}, "imaginary_wavenumber_per_cm": 96, "stiff_vibrations_per_cm": [1560], "bonded_neighbours_Å": {"Si11": "H149 1.67, Si27 2.35, Si23 2.35, Si145 2.91, Ge12 2.45", "Ge12": "Si28 2.44, Si24 2.44, Si11 2.45, Si145 2.91", "Si145": "H149 1.63, Cl148 2.04, Cl147 2.04, Cl146 2.07, Ge12 2.91, Si11 2.91", "H149": "Si145 1.63, Si11 1.67"}, "loewdin_charges_e": {"Si11": 0.24, "Ge12": -0.22, "Si145": 1.05, "H149": -0.07, "mean of all atoms": 0.04}, "gap_eV": {"r²SCAN+rVV10": 0.63, "HSE06-D3(BJ)": 1.01}, "dipole_e_Å": -0.33}, {"state": "the path's end", "is": "a minimum", "energy_eV": -2.17, "lengths_Å": {"Si145–Ge12": 2.37, "H149–Si11": 1.49, "Si145–H149": 4.18}, "stiff_vibrations_per_cm": [2170], "bonded_neighbours_Å": {"Si11": "H149 1.49, Si23 2.36, Si27 2.36, Ge12 2.44", "Ge12": "Si145 2.37, Si24 2.40, Si28 2.40, Si11 2.44", "Si145": "Cl146 2.04, Cl148 2.05, Cl147 2.06, Ge12 2.37", "H149": "Si11 1.49"}, "loewdin_charges_e": {"Si11": 0.2, "Ge12": -0.11, "Si145": 0.94, "H149": -0.03, "mean of all atoms": 0.04}, "gap_eV": {"r²SCAN+rVV10": 0.64, "HSE06-D3(BJ)": 1.02}, "dipole_e_Å": -0.38}]}, "structures": {"about": "Positions in Å of the reacting groups and the atoms that hold them, with the vacuum along +z. The slab is periodic in its plane, so two bonded atoms may be printed a cell apart. The minima and saddles are r²SCAN+rVV10's.", "the path's start": "Si11 8.61 7.69 14.65; Ge12 10.96 7.69 15.42; Si23 7.79 5.67 13.79; Si24 11.43 5.87 13.81; Si27 7.79 9.70 13.79; Si28 11.43 9.51 13.81; Si145 7.73 7.69 17.87; Cl146 5.81 7.71 18.46; Cl147 8.71 9.34 18.50; Cl148 8.67 6.01 18.44; H149 7.70 7.72 16.35", "the saddle": "Si11 8.54 7.69 14.67; Ge12 10.92 7.69 15.26; Si23 7.80 5.64 13.78; Si24 11.44 5.82 13.79; Si27 7.80 9.73 13.78; Si28 11.44 9.56 13.79; Si145 9.11 7.71 17.53; Cl146 7.42 7.74 18.72; Cl147 10.04 9.44 18.04; Cl148 9.97 5.93 18.02; H149 8.07 7.72 16.27", "the path's end": "Si11 8.30 7.68 14.98; Ge12 10.74 7.68 15.00; Si23 7.80 5.71 13.79; Si24 11.42 5.77 13.71; Si27 7.81 9.66 13.80; Si28 11.42 9.60 13.73; Si145 11.95 7.62 17.04; Cl146 10.79 7.96 18.68; Cl147 13.44 9.04 16.99; Cl148 12.87 5.80 17.25; H149 7.82 7.68 16.40"}, "run_times": ["relaxations with the learned potential PET-MAD and D3(BJ) (144 atoms): 45 s on 8 vCPUs (Intel Xeon).", "r²SCAN+rVV10 relaxation in our DFT code, with the learned potential PET-MAD choosing the steps, 5 runs (144 to 149 atoms): 54 to 186 s each on 16 vCPUs (AMD EPYC).", "r²SCAN+rVV10 single point in our DFT code, with a search for lower electronic states, 8 runs (144 to 149 atoms): 119 to 293 s each on 16 vCPUs (AMD EPYC).", "search for the step's paths with the learned potential PET-MAD and D3(BJ), 2 runs (149 to 163 atoms): 7,312 to 7,530 s each on 16 vCPUs (AMD EPYC).", "r²SCAN+rVV10 relaxation of a molecule in our DFT code, with the learned potential PET-MAD choosing the steps (5 atoms): 15 s on 8 vCPUs (AMD EPYC).", "r²SCAN+rVV10 single point of a molecule in our DFT code, with a search for lower electronic states (5 atoms): 18 s on 8 vCPUs (AMD EPYC).", "r²SCAN+rVV10 search for saddles and their ends in our DFT code, with the learned potential PET-MAD choosing the steps (149 atoms): 862 s on 16 vCPUs (AMD EPYC).", "rev-vdW-DF2 single point of a molecule in our DFT code, with a search for lower electronic states (5 atoms): 12 s on 8 vCPUs (AMD EPYC).", "RPBE single point of a molecule in our DFT code, with a search for lower electronic states (5 atoms): 7 s on 8 vCPUs (AMD EPYC).", "HSE06-D3(BJ) single point of a molecule in our DFT code, with a search for lower electronic states (5 atoms): 16 s on 8 vCPUs (AMD EPYC).", "rev-vdW-DF2 single point in our DFT code, with a search for lower electronic states (144 atoms): 67 s on 16 vCPUs (AMD EPYC).", "RPBE single point in our DFT code, with a search for lower electronic states (144 atoms): 48 s on 16 vCPUs (AMD EPYC).", "HSE06-D3(BJ) single point in our DFT code, with a search for lower electronic states (144 atoms): 21 s on one H200.", "rev-vdW-DF2 single points on 3 structures in our DFT code, with a search for lower electronic states (149 atoms): 735 s on 16 vCPUs (Intel Xeon).", "RPBE single points on 3 structures in our DFT code, with a search for lower electronic states (149 atoms): 224 s on 16 vCPUs (AMD EPYC).", "HSE06-D3(BJ) single points on 3 structures in our DFT code, with a search for lower electronic states (149 atoms): 60 s on one H200.", "r²SCAN+rVV10 force constants by finite differences in our DFT code, 4 runs (144 to 149 atoms): 310 to 1,685 s each on 16 vCPUs (AMD EPYC, Intel Xeon).", "r²SCAN+rVV10 force constants by finite differences in our DFT code (5 atoms): 65 s on 8 vCPUs (AMD EPYC)."]}